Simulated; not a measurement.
{"property": "binding energies and charge levels of a defect pair", "host": "wurtzite GaN", "formula": "GaN", "space_group": "P6_3mc", "defect": "S on a site of N next to an interstitial H", "symbol": "S_N–H_i", "method": "The defects' values and the gaps are calculated by DFT, and not measured. The main ones are the hybrid HSE06's, with r²SCAN's beside them where those were obtained. The program is the DFT code, a plane-wave PAW code, at 420 eV, with one mean-value k-point in each supercell. In every functional the cell is held at r²SCAN's lattice, and the host's sites and the distances between them are r²SCAN's. At each charge r²SCAN relaxed many starts in the small cell (sites, bonds made or broken, spins and random moves), and the best of those in the main cell. HSE06 then relaxed the best few at the charges that might be stable, with further starts where a carrier might settle on one atom. Charged cells have Kumagai and Oba's correction (Phys. Rev. B 89, 195205), by our own code, with the static permittivity. Band edges are the perfect crystal's in the same functional, a hybrid's from a coarse mesh plus r²SCAN's change to a fine one, and they aren't shifted to the measured gap. As a check of the size, r²SCAN's lowest structures were relaxed again in the large cell. There is no spin–orbit coupling, dispersion term or vibrational energy. Each run's spin is collinear and fixed. Open shells with no net spin were tried only on dangling bonds in a covalent crystal, or where some moments had turned over by themselves. Holes on separate anions were mostly tried only with parallel spins, so their net spin is undecided.", "known_error": "Against 60 measured levels of pairs, most of them in Si and none a deep one in an oxide, this method's HSE06 missed by 0.09 eV on average and by at most 0.42, so close levels or spins may be in the wrong order, and 14 of the 60 came out metastable or at or beyond a band's edge. Against 18 measured binding energies HSE06 missed by 0.21 eV on average and by at most 0.74, nearly always binding too strongly. Other functionals' values weren't checked against measurements. Levels in wide-gap oxides and nitrides are probably less sure, since they move with the share of exact exchange. The large cell moved about 95% of r²SCAN's levels and bindings by 0.09 eV or less, though it tends to move a layered host's further. Searching 61 defects again, with three times the random moves, found a lower state in HSE06 for 5 of them, by 0.2 to 0.5 eV, and at 7 of 183 stable charges.", "definitions": "The two parts are nearest neighbours of their kinds of site, and an interstitial lies beside its partner or on an atom beside it. A binding energy is the separate parts' energy less the pair's, so it's positive where they attract. At a fixed charge the parts share it in the cheapest way that their counted states allow, which may leave a hole (h⁺) or an electron (e⁻) to the crystal. At a given Fermi level each has its own stable charge, and electrons come and go at that level. A neutral defect is the lowest of its neutral state and its charged ones with their carriers given to the crystal, at the band's edge or self-trapped. Each charge has the lowest sites, shape and spin that were found for it, so a level may join states on unlike sites. Levels are thermodynamic. Stable charges, structures and unlabelled values are HSE06's. A level at or just beyond an edge is of a localised state, and may lie inside the real gap, above all where HSE06's is too narrow. Another functional's values are for the same charges, from its own valence band, and may lie outside its own gap. They're left out where no such state was obtained in it, or its lowest isn't counted. A state isn't counted if a carrier has over 30% of its weight spread on the far half of the atoms, so shallow, hydrogen-like levels are missing, and such a donor or acceptor shows as charged across the gap. Nor is one in which the host breaks down at an extreme charge, by joining its anions with more holes than the parts bring or by further atoms leaving their sites, though most that have a milder charge's shape do count, as do most pairs with v_O at +2. Such states weren't searched in full. A state's energy is its cell's less the perfect cell's, with its electrons exchanged at the valence band's top and no reservoir for its atoms. Its nearest atoms are in Å from its middle. An atom's moment is the spin in its share of the cell, which can be a neighbour's dangling bond's. A small v is a vacancy.", "notes_with_values_in_HSE06_unless_they_name_another_method": [], "band_gap_eV": {"HSE06": 3.2, "r2SCAN": 2.35}, "binding_energies": {"at_fixed_charge": [{"reaction": "S_N(+1) + H_i(+1) → S_N–H_i(+2)", "binding_eV": {"HSE06": -0.5, "r2SCAN": -0.47, "r2SCAN_in_the_large_cell": -0.44}}, {"reaction": "S_N(+1) + H_i(-1) → S_N–H_i(0)", "binding_eV": {"HSE06": 0.81, "r2SCAN": 0.79, "r2SCAN_in_the_large_cell": 0.79}}], "by_fermi_level_in_HSE06": [{"fermi_level": "the valence band's top", "reaction": "S_N(+1) + H_i(+1) → S_N–H_i(+2)", "binding_eV": {"HSE06": -0.5}}, {"fermi_level": "mid-gap", "reaction": "S_N(+1) + H_i(+1) → S_N–H_i(+2)", "binding_eV": {"HSE06": -0.5}}, {"fermi_level": "the conduction band's bottom", "reaction": "S_N(+1) + H_i(-1) → S_N–H_i(0)", "binding_eV": {"HSE06": 0.81}}], "between_neutral_defects_in_HSE06": {"binding_eV": {"HSE06": 1.54}, "with_their_carriers_in_the_crystal": ["S_N(+1)", "H_i(+1)"]}}, "stable_charges_in_HSE06": [2, 0], "charge_transition_levels": [{"transition": "(+2/0)", "above_valence_band_eV": {"HSE06": 2.18, "r2SCAN": 1.59, "r2SCAN_in_the_large_cell": 1.6}, "below_conduction_band_in_HSE06_eV": 1.02}], "levels_of_metastable_charges_between": [{"transition": "(+2/+1)", "above_valence_band_eV": {"HSE06": 2.96, "r2SCAN": 2.3}, "below_conduction_band_in_HSE06_eV": 0.24}, {"transition": "(+1/0)", "above_valence_band_eV": {"HSE06": 1.4, "r2SCAN": 0.88}, "below_conduction_band_in_HSE06_eV": 1.8}], "parts_alone": {"S_N": {"stable_charges_in_HSE06": [1], "charge_transition_levels": []}, "H_i": {"stable_charges_in_HSE06": [1, -1], "charge_transition_levels": [{"transition": "(+1/-1)", "above_valence_band_eV": {"HSE06": 2.83, "r2SCAN": 2.22, "r2SCAN_in_the_large_cell": 2.22}, "below_conduction_band_in_HSE06_eV": 0.37}], "levels_of_metastable_charges_between": [{"transition": "(0/-1)", "above_valence_band_eV": {"HSE06": 2.01, "r2SCAN": 1.48}, "below_conduction_band_in_HSE06_eV": 1.18}]}}, "states": [{"method": "HSE06", "charge": 2, "stable_for_fermi_levels_eV": [0.0, 2.18], "net_spin_μB": 0, "structure": "One S lies on a 4-fold site of N, with 4 Ga at 2.26 to 2.29 Å and 1 H at 2.30 Å. One H lies between the sites, with 1 N at 1.03 Å. Those two atoms are 2.30 Å apart.", "energy_eV": {"HSE06": -535.826}, "of_which_Kumagai_Oba_correction_eV": 0.8, "nearest_atoms": ["S 0.78 0.83 0.16", "H -0.78 -0.83 -0.16", "N -0.83 -1.82 0.12", "Ga -2.56 -0.98 0.90", "Ga 0.90 -1.28 0.99", "Ga -0.82 -1.97 -1.95", "Ga 2.63 1.90 0.92", "Ga -1.06 1.90 0.92", "Ga 0.78 0.84 -2.13", "N -2.47 0.83 0.18"], "next_state_found": {"method": "HSE06", "higher_by_eV": {"HSE06": 0.2}, "net_spin_μB": 0, "structure": "One H lies between the sites, with 1 N at 1.01 Å. One S lies on a 4-fold site of N, with 4 Ga at 2.21 to 2.32 Å and 1 H at 2.45 Å. Those two atoms are 2.45 Å apart. Of the host's other atoms, these have drawn apart: Ga–N from 1.95 to 2.94 Å."}}, {"method": "HSE06", "charge": 1, "stable_for_fermi_levels_eV": null, "net_spin_μB": 1, "structure": "One S lies on a 4-fold site of N, with 4 Ga at 2.26 to 2.30 Å and 1 H at 2.91 Å. One H lies between the sites, with 1 N at 1.05 Å. Those two atoms are 2.91 Å apart. Of the host's other atoms, these have drawn apart: Ga–N from 1.95 to 2.85 Å. Its largest moments, in μB, are 0.25 on H, 0.23 on Ga and 0.15 on N.", "energy_eV": {"HSE06": -532.869}, "of_which_Kumagai_Oba_correction_eV": 0.24}, {"method": "HSE06", "charge": 0, "stable_for_fermi_levels_eV": [2.18, 3.2], "net_spin_μB": 0, "structure": "One S lies on a 4-fold site of N, with 4 Ga at 2.25 to 2.35 Å. One H lies between the sites, with 3 Ga at 1.62 to 1.91 Å. Those two atoms are 3.97 Å apart.", "energy_eV": {"HSE06": -531.468}, "of_which_Kumagai_Oba_correction_eV": 0, "nearest_atoms": ["S -1.61 -0.93 -0.70", "H 1.61 0.93 0.70", "Ga 0.31 0.18 0.09", "Ga 3.10 -0.01 -0.04", "Ga 1.54 2.68 -0.04", "N 3.15 -0.08 1.94", "N 1.51 2.77 1.94", "Ga -1.67 -3.05 0.03", "Ga -3.48 0.08 0.03", "Ga -1.66 -0.96 -2.96", "N 3.17 1.83 -0.76", "N -0.11 -0.06 1.99", "N -0.11 1.88 -0.76", "N 1.58 -1.04 -0.76", "Ga 3.09 1.79 2.53", "Ga 1.53 -0.96 2.56", "Ga -0.07 1.81 2.56"], "next_state_found": {"method": "HSE06", "higher_by_eV": {"HSE06": 0.34}, "net_spin_μB": 0, "structure": "One S lies on a 4-fold site of N, with 4 Ga at 2.22 to 2.27 Å and 1 H at 2.31 Å. One H lies between the sites, with 3 Ga at 1.81 to 2.01 Å. Those two atoms are 2.31 Å apart."}}], "search": {"charges_tried": [-2, -1, 0, 1, 2, 3, 4], "r2SCAN_relaxations_in_the_small_cell": 379, "r2SCAN_relaxations_in_the_main_cell": 26, "HSE06_relaxations": 9}, "host_crystal": {"lattice": "relaxed in r²SCAN", "primitive_cell_Å": ["3.1830 0.0000 0.0000", "-1.5915 2.7566 0.0000", "0.0000 0.0000 5.1833"], "atoms_Å": ["Ga 0.0000 1.8377 0.0001", "Ga 1.5915 0.9189 2.5917", "N 0.0000 1.8377 1.9530", "N 1.5915 0.9189 4.5447"], "static_permittivity_in_r2SCAN_xx_yy_zz": [9.6, 9.6, 10.6], "supercells": {"small": {"atoms": 72, "nearest_image_Å": 9.9}, "main": {"atoms": 156, "nearest_image_Å": 12.6, "matrix": [[3, -1, 1], [-2, -3, 2], [1, -2, -2]], "k_point": [0.23, 0.27, 0.25]}, "large": {"atoms": 312, "nearest_image_Å": 16.4}}}, "run_times": ["search of many r²SCAN relaxations, four at a time, in the small cell, 11 runs (72 to 73 atoms): 372 to 1,285 s each on 16 vCPUs (AMD EPYC).", "r²SCAN relaxation, in the main cell, 27 runs: 49 to 226 s each on 8 vCPUs (AMD EPYC, Intel Xeon).", "HSE06 band edges, in the primitive cell (4 atoms): 11 s on 32 vCPUs (AMD EPYC).", "r²SCAN band edges, in the primitive cell, 2 runs (4 atoms): 6 to 9 s each on 32 vCPUs (AMD EPYC).", "HSE06 relaxation, in the main cell, 10 runs: 6 to 12 s each on one H100.", "r²SCAN relaxation, in the large cell: 58 s on 32 vCPUs (AMD EPYC).", "r²SCAN relaxation, in the large cell, 2 runs: 6 s each on one H100."]}